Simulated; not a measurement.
{"formula": "LaAlO3", "space_group": "R-3c", "property": "point defect", "of": {"defect": "interstitial O"}, "method": {"name": "r²SCAN supercell at one k-point, searched from several starting structures in PBEsol, corrected for its size, and set against HSE06's band edges", "program": "VASP 6.6.1, with our DFT code for the band edges and the permittivity, and pydefect 0.10.1 for the correction", "known_error": "This sort of defect wasn't checked systematically, but donors' levels deeper than 0.1 eV were 0.4 eV from measured ones on average, and anion vacancies' 0.6 eV; formation energies were 0.5 eV off for Schottky and Frenkel pairs, nearly all in halides, and a like calculation of neutral oxygen vacancies was 0.8 eV off."}, "notes": ["Charges from +2 to −2 were calculated, in a supercell of 80 atoms whose images lie 10.7 Å apart. There, at one mean-value k-point, away from Γ, VASP relaxed 22 defect structures with PBEsol, and then, with r²SCAN, the best at each charge that the defect held. A relaxation stops, often at its first step in the second functional, once it is predicted to gain under 4 meV more in the first or 8 meV in the second, and that gain is counted. One that runs out of steps may have up to 50 meV left. The size correction (after Kumagai and Oba) uses a static permittivity of 26 to 29 by axis.", "The remaining notes are on the crystal's structure and ground state.", "The gap in r²SCAN is typically 20 to 30% too narrow, by our tests."], "caution": "Some of these results are doubtful; see the notes after them.", "structure": {"cell": {"a": 5.368, "c": 13.11}, "sites": [["La", "6a", 0, 0, 0.25], ["Al", "6b", 0, 0, 0], ["O", "18e", 0.4704, 0, 0.25]], "relaxed_in": "r²SCAN", "starting_structure": "a measured one from the Crystallography Open Database"}, "values": {"host_band_gap_eV": 5.31, "further_charges_may_be_stable": true, "growth_for_these_energies": {"favours_the_defect": "most", "chemical_potentials_from_elements_at_0_K_eV": {"O": -1.1}, "in_equilibrium_with": ["O₂ gas at 1000 K and 1 bar"]}, "opposite_growth": {"chemical_potentials_from_elements_at_0_K_eV": {"O": -5.63}, "in_equilibrium_with": ["solid LaAl₂ from the Materials Project", "solid La₂O₃ from the Materials Project"], "adds_to_formation_energy_eV": 4.53}}, "ground_state": {"method": "r²SCAN", "program": "our DFT code", "energy_above_hull_meV_per_atom": 0, "magnetic_order": "none"}, "notes_on_the_results": {"notes": ["Aligned by the mean electrostatic potential, HSE06's valence-band top lies 0.78 eV below r²SCAN's, and its conduction-band bottom 0.15 eV above r²SCAN's, whose gap is 4.38 eV with the supercell's settings. Unless it is said below, a deep level stays put while those edges move, so its depth changes by that edge's shift.", "With r²SCAN, VASP also ran the states that are stable or nearly so in a larger supercell, of 200 atoms whose images lie 14.2 Å apart, but at a charge of +1, a carrier that was held in the first cell didn't stay localised there. So they all keep the first cell's energies, of which that state's is less sure than usual.", "The level (0/−2) takes more than one electron at once (negative U), and there the charge −1 lies 0.35 eV higher.", "At a charge of −2, it has 2 Al at 1.97 Å, 3 O at 2.13 to 2.35 Å and 2 La at 2.17 to 2.21 Å, and one O atom has moved 1.0 Å away from it. At a charge of 0, it has 1 O at 1.44 Å. At a charge of +2, it has 1 O at 1.40 Å.", "From its element at 0 K, whatever else that would form, it costs 1.10 eV less.", "At a charge of −2 the defect can capture a hole from the valence-band top, which frees 3.05 eV. The atoms then move, by 4.6 amu^½ Å in mass-weighted distance, and give 1.73 eV to phonons, so the emission peaks at 1.32 eV. Of that relaxation, 0.38 eV is the correction for the cell's size, mostly for the ions' polarisation beyond it. The motion and its forces are only those within the cell. By the forces that set off that motion, the phonons' mean energy is 49 meV, and so the Huang–Rhys factor is 35. That makes the band 0.69 eV wide at half its height in the cold, and 0.80 eV at 300 K. The two states' parabolas cross 0.25 eV up, which is the classical barrier to capture without light. Any error in HSE06's gap passes into these energies. This capture is at the level (−1/−2), 3.05 eV above the valence-band top and 2.27 eV below the conduction-band bottom. That isn't among the levels above, since the state at a charge of −1 misses being stable by 0.35 eV where it comes nearest. In that state, with one unpaired electron and 81% of the atoms' spin on two O, it has 1 Al at 1.81 Å, 1 O at 1.91 Å and 2 La at 2.24 to 2.29 Å, and one O atom has moved 0.9 Å away from it. Stiff modes rule the phonons' mean energy, so the Huang–Rhys factor is a lower bound. The hole is taken from its band's edge, though by this method it first traps itself in this crystal, by 0.33 eV, which would lower the zero-phonon line by as much. In our tests in GaN, this method's emission peaks were 0.15 to 0.9 eV too low.", "Much of the conduction-band bottom lies on La, whose 4f levels r²SCAN misplaces, so the defect's levels are less sure than usual.", "At a charge of +2, but for the move of the valence-band top to HSE06's, holes are bound hardly more deeply than in the perfect crystal, if at all, and may lie on the host. So that charge isn't counted. Whether a charge more positive than 0 is stable isn't known, since that turns on an energy that this method can't give.", "These numbers aren't settled, and are only for information. With the Fermi level at the valence-band top, the formation energy came out at 2.88 eV at a charge of +2 and 3.35 eV at +1. Counted from the valence-band top, the runs put the level (+2/0) at 0.38 eV.", "O₂ is taken as no richer than at 1000 K and 1 bar, and all else is at 0 K. With the Fermi level less than 0.10 eV below the conduction-band bottom its energy is below zero, so it would form until it had pushed the Fermi level back.", "Each charge's spin was chosen at a k-point that splits degenerate levels, and in PBEsol unless another came close there, so a higher one may be the true one. Only its likeliest places were calculated, so a lower one may have been missed. Only the nearest neighbours are listed, so longer bonds may be left out. HSE06 often makes so wide a gap too narrow, by a few tenths of an eV or, in the widest, by over 2 eV, so levels may lie further from one edge or both than is given, and one just inside the true gap may be missed. The edges' error also passes into the formation energies of charged states, and of those with a shallow or localised carrier."]}, "run_times": {"this_property": ["Our DFT code, r²SCAN single point (10 atoms, 108 k-points): 4 s on 4 vCPUs (AMD EPYC).", "Our DFT code, HSE06 single point with band energies (10 atoms, 4×4×4 k-mesh, bands at 1 k-point): 13 s on 16 vCPUs (AMD EPYC).", "Our DFT code, r²SCAN single point with band energies (10 atoms, 6×6×6 k-mesh, bands at 4 k-points): 5 s on 4 vCPUs (AMD EPYC).", "Our DFT code, r²SCAN DFPT Γ-point phonons, permittivity and Born charges with their ground state (10 atoms, 108 k-points, further k-points of its own for the field's response): 20 s on 16 vCPUs (Intel Xeon).", "pydefect, finite-size charge corrections, 36 runs: 2 to 4 s each on 4 vCPUs, summing to 1.7 min.", "Its runs, timed or not, include those on the perfect crystal, and any on an element, but not those behind its hull of competing phases."]}}